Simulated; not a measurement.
{"material": "amorphous SiO₂/largely crystalline HfO₂ with an oxide layer of Ce, at 10.9×10¹⁴ cations/cm²", "family": "thinner and thicker dipole layers between amorphous silica and largely crystalline hafnia", "design": {"dopant": "Ce", "codopant": null, "share": 50, "cations": 12}, "added_cations_1e14_per_cm2": {"Ce": 10.88}, "method": "Learned potentials made this structure. NEP89 quenched the two films, and PET-MAD relaxed them, and then, with every mass set to 25 u, melted the middle of the stack at 5000 K, held it at 3200 K for 4.5 ps, cooled it to 1400 K in 9 ps and then to 100 K, and relaxed it. r²SCAN at 500 eV (PAW, Γ point, dipole correction) then relaxed it for up to 12 steps, towards 0.12 eV/Å. Atoms tagged 0 stayed where the potentials put them, and those tagged 2 moved as one body. The undoped stacks' and crystalline oxides' values were calculated beforehand in the DFT code, with the same PAW files. A threshold shift is the vacuum step of a blank, which is the same stack with a layer of HfO₂, less this stack's. The blank's layer has as many cations as this one. What HSE06 adds to the blank is taken from a blank with eight. No cell was tested for whether bonds still join the silica to the hafnia.", "check_against_measurements": "At this dose the method failed its check. With La, Al and Y, mean shifts from the blank were 0.37 V off, where predicting no shift gives 0.29, though the three came out in the measured order. From the stack with no layer, which wasn't the check's zero, they were 0.20 V off. The measured values were interpolated or scaled from other doses, and the other elements and quantities are unchecked at this one. No measured shift was compared for Ce.", "limits": "There is no silicon channel, gate metal or fixed charge, and the layer was put at the interface by hand. The potentials have no explicit long-range electrostatics. PET-MAD's energies favour large dipoles more than r²SCAN's do, so it probably exaggerates differences between layers. The slab's free faces can set its gap. The melt's height is fixed by an assumed volume for each oxide, which the added thickness mostly repeats.", "note": "This is one small glass. Its step scatters from glass to glass by 0.6 to 1.2 V, depending on the layer, so only the mean of many is a prediction. A state's shares are as the DFT code divides it among the atoms, and another division would give other shares.", "zero_of_the_shifts": "The blank only adds HfO₂ to HfO₂, which should shift nothing, yet its vacuum step lies 0.41 ± 0.05 V from that of the stack with no layer, for an unknown cause. So the zero of these shifts is unsure by about that much, and those from the blank were mostly more negative than the measured ones.", "threshold_shift_of_all_cells_V": {"mean": -0.742, "standard_error": 0.063, "cells": 125, "mean_from_the_stack_with_no_layer": -0.341}, "r2SCAN": {"vacuum_step_hafnia_less_silica_eV": -0.301, "slab_gap_eV": 0.383, "highest_filled_state_shares": {"O": 0.92, "Si": 0.0, "Hf": 0.04, "Ce": 0.04}, "lowest_empty_state_shares": {"O": 0.04, "Si": 0.0, "Hf": 0.0, "Ce": 0.96}, "threshold_shift_V": -1.508, "largest_force_left_eV_per_angstrom": 0.092, "dopants": {"Ce": {"effective_coordination_number": 5.08, "oxygen_bond_angstrom": 2.233, "share_of_its_oxygens_on_Si": 0.31, "share_of_its_oxygens_on_Hf": 0.67}}, "Si_O_Si_bridges": 40, "oxygens_on_one_Si": 16, "O_O_bonds": 0}, "structure_from_the_learned_potentials": {"cell_angstrom": [10.5, 10.5, 31.0], "elements": "O Si Si Si O O O Si O O O Si Si O Si O Si Si Si O Si O O Si O O O Si Si O O O O O Si O O Si O O Si O O O O Si O O Si O O O O Si O Si O O O Si Si O O Si O O O O O O O O Hf O O Hf O O O O Hf O O Hf Hf O Hf O O O Hf O Hf O O O O O Hf O Hf O O O Hf O O Hf O O Hf Hf O O Hf O O O O Hf Hf O O O O Hf O Hf O O Hf O O O Hf O O O Hf O Hf O O Hf Ce O O O O O O O Ce Ce Ce Ce O O O O O O O O O O Ce O Ce Ce O Ce O O O O Ce O Ce Ce", "tags": "111000111110010001101110010110011100010110000011001010110000011100100001212122111212211222111112212121112212111121222211221111222212112222221121111111111111111111111111111111111111", "positions_angstrom": [[1.076, 7.304, 11.738], [2.68, 7.255, 11.723], [6.636, 7.1, 9.176], [1.159, 3.825, 5.945], [6.919, 7.622, 5.961], [6.469, 1.469, 6.182], [10.308, 4.32, 9.986], [3.429, 2.586, 13.537], [9.965, 3.969, 18.246], [7.707, 3.614, 13.297], [5.947, 9.74, 12.577], [8.874, 3.632, 6.271], [10.361, 4.846, 8.446], [2.907, 3.367, 12.173], [3.841, 4.795, 5.749], [1.033, 4.197, 7.532], [7.846, 0.888, 6.86], [8.228, 0.986, 9.954], [3.283, 9.778, 10.129], [4.77, 3.497, 5.35], [8.447, 6.993, 13.438], [9.873, 0.818, 10.027], [0.364, 4.234, 13.87], [8.081, 8.376, 6.845], [1.217, 0.791, 8.182], [7.711, 2.368, 10.495], [1.856, 8.238, 7.363], [4.512, 5.665, 19.22], [0.519, 10.467, 9.313], [8.982, 2.022, 6.564], [10.392, 9.069, 8.815], [2.986, 5.713, 11.269], [6.236, 8.055, 10.502], [9.137, 5.945, 12.371], [2.26, 1.358, 7.079], [3.602, 4.779, 7.348], [3.718, 9.927, 8.573], [3.936, 4.382, 11.365], [2.317, 4.683, 5.157], [9.357, 2.535, 16.262], [4.644, 0.177, 12.448], [7.567, 8.204, 8.404], [1.594, 2.268, 5.931], [10.159, 4.002, 5.319], [4.715, 6.122, 5.427], [6.066, 3.047, 6.233], [3.398, 8.259, 10.668], [5.313, 4.558, 12.114], [0.318, 7.854, 7.838], [0.245, 6.421, 8.612], [1.69, 10.152, 10.414], [8.157, 9.908, 6.304], [4.72, 1.643, 13.112], [4.162, 3.597, 8.291], [2.302, 1.674, 14.236], [6.989, 9.016, 11.572], [7.372, 3.883, 5.709], [3.384, 2.216, 7.892], [7.768, 0.681, 8.445], [3.17, 9.232, 7.196], [5.41, 7.195, 6.437], [4.089, 3.869, 9.849], [7.237, 5.776, 9.827], [2.846, 8.757, 14.077], [5.585, 6.609, 7.952], [2.811, 0.039, 6.303], [4.261, 0.314, 10.873], [9.612, 7.793, 6.718], [8.996, 4.578, 7.593], [4.389, 8.449, 6.505], [5.712, 3.369, 7.805], [4.814, 5.479, 16.142], [4.229, 0.08, 25.415], [9.988, 6.473, 18.102], [5.702, 0.082, 24.03], [4.076, 1.418, 19.275], [2.937, 8.838, 25.787], [8.222, 7.08, 23.835], [8.263, 6.986, 20.151], [2.32, 7.795, 19.401], [0.25, 1.995, 18.066], [8.225, 3.581, 23.836], [2.816, 0.293, 20.559], [4.23, 3.581, 25.417], [6.814, 5.334, 24.321], [6.533, 5.225, 22.232], [10.212, 9.106, 15.693], [5.697, 7.082, 24.027], [0.13, 1.83, 25.838], [0.13, 8.832, 25.84], [3.166, 4.271, 16.514], [3.861, 5.613, 20.725], [9.059, 3.325, 21.935], [1.877, 9.006, 22.182], [3.911, 2.376, 17.372], [2.976, 0.082, 23.829], [5.377, 8.83, 25.843], [5.783, 4.68, 19.167], [9.481, 3.581, 25.418], [7.726, 9.61, 19.555], [1.563, 5.335, 24.316], [0.343, 6.874, 20.66], [1.394, 3.137, 16.496], [2.041, 2.342, 19.186], [1.567, 1.833, 24.314], [0.446, 7.084, 24.025], [0.389, 0.153, 19.247], [6.817, 1.831, 24.323], [0.194, 3.757, 20.703], [9.892, 9.142, 21.35], [0.664, 0.197, 21.225], [2.42, 7.133, 21.348], [5.701, 3.582, 24.03], [7.212, 8.542, 22.175], [1.566, 8.834, 24.313], [0.45, 0.083, 24.024], [0.128, 5.332, 25.84], [5.375, 5.332, 25.843], [1.483, 1.805, 22.255], [6.063, 3.824, 21.028], [9.479, 7.082, 25.417], [8.228, 0.075, 23.837], [4.28, 8.208, 21.518], [5.467, 0.026, 20.747], [4.281, 2.745, 20.932], [3.892, 10.062, 21.962], [2.974, 3.584, 23.833], [9.484, 0.079, 25.416], [8.188, 5.334, 25.791], [8.19, 1.834, 25.792], [7.61, 0.949, 20.256], [2.934, 5.337, 25.786], [0.717, 0.593, 16.417], [3.246, 7.411, 13.246], [6.815, 8.832, 24.32], [2.97, 7.091, 23.831], [0.449, 3.584, 24.025], [2.938, 1.834, 25.786], [4.226, 7.083, 25.415], [5.378, 1.831, 25.843], [9.074, 7.383, 21.962], [1.769, 5.424, 22.252], [8.188, 8.831, 25.793], [9.679, 5.347, 19.821], [6.206, 4.635, 14.845], [8.064, 3.905, 20.231], [8.192, 8.347, 12.474], [8.099, 4.977, 16.312], [9.428, 1.377, 21.338], [1.07, 8.486, 17.045], [4.955, 7.171, 18.766], [3.909, 3.65, 14.63], [10.474, 2.066, 14.646], [7.555, 3.254, 17.728], [2.283, 3.585, 21.197], [10.326, 9.885, 12.415], [9.301, 5.362, 22.018], [7.854, 10.211, 10.897], [6.172, 1.987, 19.222], [9.45, 7.412, 14.654], [6.39, 2.92, 16.103], [1.852, 5.831, 16.198], [3.696, 10.313, 17.993], [3.479, 8.957, 15.536], [7.012, 6.41, 13.801], [1.245, 9.024, 14.11], [7.502, 4.323, 11.469], [7.07, 2.233, 21.974], [10.245, 5.182, 16.326], [2.968, 0.744, 16.306], [9.488, 10.417, 14.304], [9.976, 8.566, 18.938], [3.388, 9.946, 13.113], [3.245, 5.229, 18.311], [0.201, 1.29, 12.514], [9.0, 9.12, 17.19], [2.964, 7.647, 17.483], [8.757, 1.622, 18.683], [6.264, 8.278, 20.336], [0.568, 5.005, 11.985]]}, "structure_after_r2SCAN": {"cell_angstrom": [10.5, 10.5, 31.0], "elements": "O Si Si Si O O O Si O O O Si Si O Si O Si Si Si O Si O O Si O O O Si Si O O O O O Si O O Si O O Si O O O O Si O O Si O O O O Si O Si O O O Si Si O O Si O O O O O O O O Hf O O Hf O O O O Hf O O Hf Hf O Hf O O O Hf O Hf O O O O O Hf O Hf O O O Hf O O Hf O O Hf Hf O O Hf O O O O Hf Hf O O O O Hf O Hf O O Hf O O O Hf O O O Hf O Hf O O Hf Ce O O O O O O O Ce Ce Ce Ce O O O O O O O O O O Ce O Ce Ce O Ce O O O O Ce O Ce Ce", "tags": "111000111110010001101110010110011100010110000011001010110000011100100001212122111212211222111112212121112212111121222211221111222212112222221121111111111111111111111111111111111111", "positions_angstrom": [[0.846, 7.301, 11.64], [2.441, 7.146, 11.571], [6.598, 7.128, 9.178], [1.159, 3.825, 5.945], [6.919, 7.622, 5.961], [6.469, 1.469, 6.182], [10.319, 4.277, 9.96], [3.179, 2.438, 13.537], [9.496, 3.723, 18.132], [7.252, 3.642, 13.352], [5.949, 9.757, 12.607], [8.874, 3.632, 6.271], [10.361, 4.846, 8.446], [2.68, 3.205, 12.118], [3.841, 4.795, 5.749], [1.033, 4.197, 7.532], [7.846, 0.888, 6.86], [8.214, 0.996, 9.959], [3.24, 9.697, 10.108], [4.77, 3.497, 5.35], [8.245, 6.894, 13.326], [9.855, 0.813, 10.012], [0.058, 4.046, 13.776], [8.081, 8.376, 6.845], [1.217, 0.791, 8.182], [7.718, 2.366, 10.549], [1.856, 8.238, 7.363], [4.182, 5.308, 19.159], [0.509, 10.475, 9.308], [8.982, 2.022, 6.564], [10.392, 9.069, 8.815], [2.656, 5.576, 11.131], [6.112, 8.137, 10.434], [8.891, 5.775, 12.299], [2.26, 1.358, 7.079], [3.602, 4.779, 7.348], [3.718, 9.927, 8.573], [3.667, 4.294, 11.357], [2.317, 4.683, 5.157], [8.843, 2.506, 15.96], [4.573, 0.089, 12.493], [7.567, 8.204, 8.404], [1.594, 2.268, 5.931], [10.159, 4.002, 5.319], [4.715, 6.122, 5.427], [6.066, 3.047, 6.233], [3.237, 8.134, 10.557], [4.961, 4.632, 12.191], [0.318, 7.854, 7.838], [0.245, 6.421, 8.612], [1.671, 10.136, 10.411], [8.157, 9.908, 6.304], [4.524, 1.572, 13.121], [4.162, 3.597, 8.291], [2.108, 1.505, 14.294], [6.914, 9.029, 11.525], [7.372, 3.883, 5.709], [3.384, 2.216, 7.892], [7.768, 0.681, 8.445], [3.17, 9.232, 7.196], [5.41, 7.195, 6.437], [4.077, 3.824, 9.866], [7.154, 5.823, 9.893], [2.729, 8.542, 13.998], [5.585, 6.609, 7.952], [2.811, 0.039, 6.303], [4.223, 0.174, 10.911], [9.612, 7.793, 6.718], [8.996, 4.578, 7.593], [4.389, 8.449, 6.505], [5.712, 3.369, 7.805], [4.179, 5.522, 16.113], [3.887, -0.196, 25.306], [9.79, 6.224, 18.032], [5.359, -0.195, 23.922], [3.731, 1.142, 19.168], [2.594, 8.562, 25.679], [7.879, 6.803, 23.727], [7.933, 6.695, 20.031], [2.002, 7.366, 19.256], [-0.082, 1.799, 18.076], [7.882, 3.304, 23.728], [2.499, 0.066, 20.509], [3.887, 3.305, 25.309], [6.471, 5.057, 24.213], [6.218, 4.98, 22.131], [9.981, 8.924, 15.628], [5.354, 6.806, 23.919], [-0.212, 1.554, 25.73], [-0.213, 8.556, 25.732], [2.762, 3.906, 16.437], [3.56, 5.292, 20.669], [8.742, 3.026, 21.834], [1.551, 8.726, 22.059], [3.429, 1.946, 17.157], [2.634, -0.194, 23.721], [5.035, 8.553, 25.735], [5.491, 4.372, 19.105], [9.139, 3.304, 25.31], [7.441, 9.343, 19.431], [1.22, 5.059, 24.208], [-0.005, 6.618, 20.582], [0.898, 2.999, 16.449], [1.714, 2.042, 19.065], [1.224, 1.556, 24.206], [0.103, 6.808, 23.917], [0.066, -0.116, 19.19], [6.474, 1.555, 24.215], [-0.135, 3.451, 20.534], [9.549, 8.854, 21.259], [0.324, -0.084, 21.166], [2.089, 6.862, 21.22], [5.359, 3.306, 23.922], [6.861, 8.24, 22.048], [1.223, 8.557, 24.205], [0.108, -0.194, 23.916], [-0.214, 5.056, 25.732], [5.032, 5.056, 25.735], [1.095, 1.554, 22.157], [5.736, 3.548, 20.984], [9.137, 6.805, 25.309], [7.885, -0.201, 23.729], [3.947, 7.934, 21.364], [5.165, -0.256, 20.659], [3.955, 2.466, 20.816], [3.589, 9.777, 21.868], [2.632, 3.307, 23.725], [9.142, -0.198, 25.308], [7.845, 5.057, 25.683], [7.848, 1.557, 25.684], [7.266, 0.673, 20.12], [2.592, 5.061, 25.678], [0.26, 0.452, 16.401], [3.024, 7.224, 13.094], [6.472, 8.555, 24.212], [2.627, 6.814, 23.723], [0.106, 3.307, 23.917], [2.595, 1.558, 25.678], [3.884, 6.807, 25.307], [5.036, 1.555, 25.735], [8.716, 7.102, 21.864], [1.433, 5.149, 22.134], [7.845, 8.554, 25.685], [9.345, 5.081, 19.738], [5.781, 4.764, 14.882], [7.72, 3.594, 20.161], [8.105, 8.24, 12.334], [7.642, 4.93, 16.298], [9.079, 1.09, 21.201], [0.959, 8.468, 16.875], [4.614, 6.803, 18.68], [3.556, 3.623, 14.54], [10.182, 1.867, 14.607], [7.149, 3.022, 17.642], [1.967, 3.316, 21.151], [10.22, 9.689, 12.342], [8.988, 5.072, 21.898], [7.832, 10.198, 10.88], [5.81, 1.677, 19.049], [9.306, 7.246, 14.505], [5.766, 3.042, 16.138], [1.474, 5.55, 16.17], [3.449, 9.968, 17.976], [3.35, 8.567, 15.468], [6.776, 6.428, 13.694], [1.152, 8.95, 14.069], [7.113, 4.288, 11.517], [6.732, 1.944, 21.877], [9.813, 4.95, 16.252], [2.548, 0.172, 16.306], [9.283, 10.195, 14.171], [9.682, 8.301, 18.87], [3.38, 9.765, 13.161], [2.949, 4.734, 18.276], [0.079, 1.092, 12.492], [8.724, 8.749, 17.046], [2.687, 7.14, 17.288], [8.41, 1.36, 18.527], [5.934, 7.997, 20.187], [0.342, 4.903, 11.985]]}, "run_times": ["melt and quench of 2 cells with the learned potential PET-MAD, 64 runs (180 atoms): 2,544 to 5,465 s each on 4 vCPUs (AMD EPYC, Intel Xeon).", "r²SCAN relaxation, 127 runs (180 atoms): 558 to 12,392 s each on 16 vCPUs (AMD EPYC, Intel Xeon).", "HSE06 single point, 4 runs (180 atoms): 775 to 987 s each on 16 vCPUs (AMD EPYC, Intel Xeon)."]}